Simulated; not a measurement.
{"formula": "Ca2Fe3O8", "space_group": "P-1", "property": "relaxed structure and formation energy", "method": {"name": "r²SCAN+U (U = 2.5 eV on Fe)", "program": "dft", "known_error": "On oxides and halides with a U in our tests, it missed measured formation enthalpies by 0.03 eV per atom and volumes by 1% on average. Its competing phases and elements may have used one too. Put on one zero, their energies agreed within 0.13 meV per atom in nine of ten, but about one magnetic run in fifty ended in another state."}, "notes": ["A learned potential took the relaxation's first steps, and DFT finished it. No distortion of lower symmetry was looked for, except any that an order of spins or orbitals brings, so the crystal may be unstable against one.", "The hull is built from a list of measured and predicted phases of these elements, in the same method. Most of those were relaxed by a learned potential and then loosely by DFT, which in a few left the potential's cell as it was.", "The energies of the metals with a U, and of O₂, F₂ and Cl₂, each have a shift that is fitted to measured formation enthalpies.", "A label such as Fe1 counts that element's sites, in the structure's order.", "The formation energy is relative to fcc Ca, Fe's fitted energy and O₂'s fitted energy.", "Its gap is called direct or indirect in the zone of the magnetic cell, which is twice as large as the crystal's primitive cell and folds its bands.", "In our tests on oxides, the gap in r²SCAN with a U missed measured ones by 0.5 eV on average, and was about as often too wide as too narrow.", "r²SCAN+U can choose the wrong magnetic order, or give one to a crystal that really has none."], "caution": "Some of these results are doubtful; see the notes after them.", "values": {"formation_energy_eV_per_atom": -2.003, "energy_above_hull_meV_per_atom": 40, "band_gap_eV": 1.0, "gap_is_direct": false, "least_direct_gap_eV": 1.21, "density_g_per_cm3": 3.97, "volume_Å3_per_atom": 12.09, "magnetic_order": "antiferromagnetic", "kind_of_order_is_decided_in_this_method": true, "net_moment_μB_per_formula_unit": 0.0, "dimensions_of_bonding": 3, "is_polar": false, "nearest_neighbours_Å": {"Fe–O": 1.8, "Ca–O": 2.28}, "neighbours": {"Ca": "6 O at 2.28 to 2.45 Å [distorted CaO₆ trigonal prism; 1 more O at 3.23 Å]", "Fe1": "6 O (2 at 1.85, 2 at 1.87 and 2 at 2.10 Å) [FeO₆ octahedron, uneven bonds, angles 82 to 98°]", "Fe2": "5 O at 1.80 to 1.99 Å [distorted FeO₅ square pyramid]", "O1": "2 Fe at 1.87 and 1.91 Å (97° apart) and 2 Ca at 2.35 and 2.42 Å", "O2": "2 Fe at 1.80 and 2.10 Å and 2 Ca at 2.28 and 2.45 Å", "O3 and O4": "2 Fe at 1.80 to 1.99 Å (95 to 100° apart) and 1 Ca at 2.30 to 2.36 Å"}, "shortest_distances_of_other_pairs_Å": {"Fe–Fe": 2.8, "Ca–Fe": 3.32, "Ca–Ca": 3.61}, "lowest_mixture_of_other_formulas": [{"formula": "CaFeO3", "space_group": "Pnma", "share_of_atoms": 0.769, "formation_energy_eV_per_atom": -2.231, "structure_is_from": "the Materials Project"}, {"formula": "Fe2O3", "space_group": "R-3c", "share_of_atoms": 0.192, "formation_energy_eV_per_atom": -1.703, "structure_is_from": "the Materials Project"}, {"formula": "O2", "share_of_atoms": 0.038}], "energy_above_that_mixture_meV_per_atom": 40}, "structure": {"cell": {"a": 4.946, "b": 6.237, "c": 6.28, "alpha": 118.71, "beta": 107.32, "gamma": 93.69}, "sites": [["Ca", "2i", 0.1603, 0.7292, 0.4462], ["Fe", "1a", 0, 0, 0], ["Fe", "2i", 0.4898, 0.288, 0.0242], ["O", "2i", 0.0971, 0.1014, 0.7905], ["O", "2i", 0.1312, 0.6707, 0.7983], ["O", "2i", 0.3872, 0.1674, 0.2171], ["O", "2i", 0.4591, 0.6433, 0.211]], "relaxed_in": "r²SCAN+U (U = 2.5 eV on Fe)", "before_relaxation": {"source": "a calculated one from the Materials Project", "space_group": "P-1", "cell": {"a": 5.017, "b": 6.273, "c": 6.349, "alpha": 118.39, "beta": 107.31, "gamma": 93.09}, "sites": [["Ca", "2i", 0.1592, 0.7274, 0.4436], ["Fe", "1a", 0, 0, 0], ["Fe", "2i", 0.495, 0.2808, 0.0195], ["O", "2i", 0.1034, 0.1047, 0.7903], ["O", "2i", 0.1243, 0.6697, 0.7948], ["O", "2i", 0.3941, 0.149, 0.2103], ["O", "2i", 0.4557, 0.6358, 0.2112]]}}, "notes_on_the_results": {"notes": ["Through its 6 O, Ca shares edges with 2 Ca and 2 Fe, and corners with 8 Fe. Through its 6 O, Fe1 shares edges with 2 Ca and 2 Fe, and corners with 6 Ca and 2 Fe (Fe–O–Fe 109°). Through its 5 O, Fe2 shares edges with 1 Ca and 2 Fe, and corners with 5 Ca and 1 Fe (Fe–O–Fe 109°).", "Another structure of this formula, one from the Materials Project in space group P-1 too, with much the same sites but 3% smaller in volume, lies 13 meV per atom above the crystal.", "Occupations of the d shells' natural orbitals, out of 1 for each spin, with U = 2.5 eV on Fe: Fe1, majority 0.99 × 3, 0.98, 0.70 and minority 0.38, 0.31, 0.15, 0.14, 0.13; Fe2, majority 0.99 × 3, 0.98, 0.67 and minority 0.39, 0.28, 0.20, 0.18, 0.16.", "The electrons with a U may settle in several states, and this is the lowest that a search found in this cell."]}, "run_times": {"relaxation_and_ground_state": ["r²SCAN+U single point, 8 runs (13 atoms): from 23 s (80 k-points, light settings) to 35 s (64 k-points, spin-polarised) on 4 vCPUs (AMD EPYC), summing to 3.7 min.", "r²SCAN+U single point, 25 runs (spin-polarised): from 6 s (13 atoms, 96 k-points, light settings) to 36 s (26 atoms, 140 k-points) on 16 vCPUs, summing to 5.4 min.", "r²SCAN+U search for the lowest filling of the orbitals, 2 runs (spin-polarised, light settings): 27 s (13 atoms, 3×3×3 k-mesh) and 41 s (26 atoms, 12 k-points) on 4 vCPUs (AMD EPYC).", "r²SCAN+U relaxation, 2 runs (spin-polarised): 21 s (13 atoms, 120 k-points, 7 steps) and 58 s (26 atoms, 60 k-points, 8 steps) on 16 vCPUs (AMD EPYC).", "r²SCAN+U single point with band energies, 2 runs (26 atoms, 140 k-points, spin-polarised): 48 s (bands at 90 k-points) and 60 s (bands at 143 k-points) on 16 vCPUs (AMD EPYC).", "Together these used 2.6 vCPU-hours."]}}